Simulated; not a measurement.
{"formula": "MgTi2O4", "space_group": "P2_1", "property": "orbital make-up of the electronic states", "method": {"name": "r²SCAN+U (U = 1.4 eV on Ti), with Löwdin's projections of the states", "program": "our DFT code", "known_error": "In our tests on eleven compounds of Cr to Ni, VASP's U, which acts on other orbitals than our DFT code's, gave the d states 1 to 9 points more of the valence edge, in one made the lowest empty state another band's, and moved the d states' centre up by up to 0.4 eV and the anion's p down by up to 0.6 in the five where those were compared, while another choice of orbitals often changes a share by 10 to 60% of itself."}, "notes": ["Our DFT code projects the states on free atoms' orbitals, made orthogonal by Löwdin's method, and our own script averages over energy, so counts and shares are approximate.", "A shell's centre is the mean energy of the middle 80% of its filled states, over all its element's atoms, and its marks are the means around their 10% and 90% points. Its count includes its share of the bonds, so a formally empty shell has one too.", "What a shell has below the lowest energy that is counted, as in the 2s bands of N, O and F, is left out, so its count can be short.", "Energies are from the valence-band top, and states are counted down to −12 eV. A shell may have gaps between its marks, so its centre is a mean and needn't be a level. Weight in a distant band can pull a mark far out, and the centre too.", "The U lowers the filled states of the shell that it acts on and raises the empty ones, so these figures depend on its size.", "The shares of the highest filled and the lowest empty state are means over any states that are degenerate with them. Those within 0.3 eV can differ, since a flatter band nearby can outweigh that state.", "The rest of the states lies in shells that aren't named, such as most elements' outer s, or in no orbital, as between the atoms. Most metals' empty p shells aren't projected on, so their neighbours' counts and shares take in part of that weight.", "The remaining notes are on the crystal's structure and ground state.", "r²SCAN+U can choose the wrong magnetic order, or give one to a crystal that really has none.", "A U can give moments to a compound with one d electron that really has none, as it does the metal SrVO₃, and VO₂, whose ions really pair.", "With a U, an order of the d orbitals can distort a crystal far more than it really does."], "caution": "The crystal's structure or ground state is in some doubt; see the notes after the results.", "values": {"filled_shells": {"Ti 3d": {"electrons_per_atom": 2.2, "centre_eV": -3.54, "lower_mark_eV": -6.7, "upper_mark_eV": -0.1}, "O 2p": {"electrons_per_atom": 5.1, "centre_eV": -5.1, "lower_mark_eV": -6.8, "upper_mark_eV": -3.7}}, "shares_within_0.3_eV_of_the_valence_band_top_percent": {"Ti 3d": 84, "O 2p": 14, "the rest": 2}, "shares_within_0.3_eV_of_the_conduction_band_bottom_percent": {"Ti 3d": 86, "O 2p": 10, "the rest": 4}, "shares_of_the_highest_filled_state_percent": {"Ti 3d": 83, "O 2p": 15, "the rest": 2}, "shares_of_the_lowest_empty_state_percent": {"Ti 3d": 86, "O 2p": 10, "the rest": 4}}, "structure": {"cell": {"a": 3.002, "b": 9.738, "c": 5.249, "beta": 90.15}, "sites": [["Mg", "2a", 0.0078, 0, 0.1989], ["Ti", "2a", 0.0049, 0.782, 0.8102], ["Ti", "2a", 0.4918, 0.2209, 0.6878], ["O", "2a", 0.0048, 0.1417, 0.9055], ["O", "2a", 0.0138, 0.8488, 0.4681], ["O", "2a", 0.4927, 0.3769, 0.9737], ["O", "2a", 0.4943, 0.6379, 0.656]], "relaxed_in": "r²SCAN+U (U = 1.4 eV on Ti)", "starting_structure": "a calculated one from the Materials Project"}, "ground_state": {"method": "r²SCAN+U", "program": "our DFT code", "energy_above_hull_meV_per_atom": 59, "magnetic_order": "antiferromagnetic"}, "notes_on_the_results": {"notes": ["The remaining notes are on the crystal's structure and ground state.", "The crystal's relaxation began in space group Pmmn with 28 atoms in the primitive cell, and didn't keep that symmetry.", "The crystal lies 59 meV per atom above another structure of this formula, one from the Materials Project in space group P4_1.", "The electrons with a U may settle in several states, and this is the lowest that a search found in this cell."]}, "run_times": {"this_property": ["Our DFT code, r²SCAN+U single point with density of states (56 atoms, 36 k-points, 324-point k-mesh for the density of states, spin-polarised): 8.4 min on 16 vCPUs (AMD EPYC)."]}}